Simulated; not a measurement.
{"formula": "Mg(OH)2", "space_group": "P-3m1", "property": "the elastic constants, and the bulk, shear and Young's moduli", "method": {"name": "small strains, starting from the crystal as relaxed in SCAN", "program": "VASP 6.6.1", "run_in": "SCAN", "as_run": ["VASP strained the relaxed crystal, in SCAN."], "by_quantity": ["bulk modulus: SCAN, Hill's mean"], "in_general": "The cell is strained slightly along each independent direction, its atoms are relaxed, and the elastic constants are read from the stresses, in the ground state's own method and magnetic order. The moduli are Hill's means for a dense polycrystal at 0 K. They say how a perfect crystal gives at first, and nothing of when it yields or breaks. Our DFT code, VASP or ABINIT gives the forces and stresses, and our own scripts fit the constants to them. Outside our DFT code they also relax the atoms, and they correct VASP's stress for its cutoff."}, "notes": ["VASP strained the relaxed crystal, in SCAN."], "values": {"bulk_modulus_in_GPa": 58, "shear_modulus_in_GPa": 46, "Young's_modulus_in_GPa": 110}, "structure": {"cell": {"a": 3.129, "c": 4.636}, "sites": [["Mg", "1a", 0, 0, 0], ["O", "2d", "1/3", "2/3", 0.2229], ["H", "2d", "1/3", "2/3", 0.4299]], "relaxed_in": "SCAN", "starting_structure": "a measured one from the Crystallography Open Database"}, "notes_on_the_results": {"notes": ["Elastic constants in GPa (atoms relaxed under strains of about 1%, x along a and y in the plane of a and b): C₁₁ = 179, C₁₂ = 48.8, C₁₃ = 14.7, C₃₃ = 70.4, C₄₄ = 33.3, C₁₄ = −2.0.", "A polycrystal, by Hill's mean: bulk modulus 57.7 GPa, shear modulus 46.5 GPa, Young's modulus 110 GPa, Poisson's ratio 0.18."]}, "run_times": {"this_calculation": ["The learned potential PET-OMat, finite-difference Hessian to precondition DFT's relaxation, 5 runs (5 atoms): 8 to 10 s each on 4 vCPUs (Intel Xeon), summing to 46 s.", "VASP, SCAN relaxation in a fixed cell for the elastic constants, 5 runs (5 atoms, 486 k-points): from 27 s (1 step) to 2.2 min (5 steps) on 4 vCPUs (Intel Xeon), summing to 7.0 min.", "Together these used 31 vCPU-minutes."]}}